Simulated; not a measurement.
{"formula": "Sc2InAl", "space_group": "I4/mmm", "property": "plasma frequency and Fermi velocity", "method": {"name": "r²SCAN", "program": "The DFT code and BoltzTraP2 26.3.1", "known_error": "In our tests on 28 metals, its plasma frequencies missed the measured ones by 13% in the median and were mostly too high, most of all in the magnets Fe and FeSn, at 1.7 and 2.6 times the measured."}, "notes": ["BoltzTraP2 interpolated the bands from 312 irreducible k-points. The sums over the Fermi surface are at 300 K, without spin–orbit coupling. The plasma frequency is Drude's, unscreened. All electrons are taken to have one mean free path λ, which isn't calculated. Correlations that make electrons heavier are left out.", "These are the figures of the magnetic order that is given, and can change much with that order.", "The remaining notes are on the crystal's structure and ground state.", "r²SCAN can give a metal moments that are too large, or that the real one lacks, and can choose the wrong order."], "caution": "The crystal's structure or ground state is in some doubt; see the notes after the results.", "values": {"plasma_frequency_eV": 3.71, "rms_fermi_velocity_1e5_m_per_s": 4.49, "resistivity_times_mean_free_path_1e-16_ohm_m2": 18.1, "lowest_plasma_frequency_eV": 3.67, "highest_plasma_frequency_eV": 3.77, "resistivity_times_mean_free_path_along_best_axis_1e-16_ohm_m2": 17.7, "resistivity_times_mean_free_path_along_worst_axis_1e-16_ohm_m2": 18.3}, "structure": {"cell": {"a": 4.406, "c": 8.566}, "sites": [["Sc", "4d", 0, 0.5, 0.25], ["In", "2a", 0, 0, 0], ["Al", "2b", 0, 0, 0.5]], "relaxed_in": "r²SCAN", "starting_structure": "a calculated one from the Alexandria database"}, "ground_state": {"method": "r²SCAN", "program": "dft", "energy_above_hull_meV_per_atom": 17, "magnetic_order": "antiferromagnetic"}, "notes_on_the_results": {"notes": ["The plasma frequency is 3.67 eV in the ab plane and 3.77 along c, with a root mean square of 3.71. On their own k-mesh, these sums have 0.54 states per eV and atom at the Fermi level.", "The resistivity times λ is 18.3 × 10⁻¹⁶ Ω m² in the ab plane and 17.7 along c, with a harmonic mean of 18.1.", "The remaining notes are on the crystal's structure and ground state.", "Another structure of this formula, one from Alexandria in space group P4/mmm, lies 8 meV per atom below the crystal."]}, "run_times": {"this_property": ["r²SCAN single point with band energies, 5 runs (8 atoms, 1,600 k-points, spin-polarised): from 17 s (bands at 56 k-points) to 45 s (bands at 320 k-points) on 16 vCPUs (Intel Xeon), summing to 2.8 min.", "BoltzTraP2, band interpolation and Boltzmann transport, 3 runs (8 atoms): from 8 s (12 bands, 312 irreducible k-points) to 10 s (12 bands, 126 irreducible k-points) on 4 vCPUs (AMD EPYC), summing to 27 s.", "Together these used 47 vCPU-minutes."]}}